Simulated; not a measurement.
{"defect": "In in place of Si", "passivant": "H", "place": "3.6 Å into the Si from interface 1, Si(001) under SiO₂", "stack": "SiO₂ on Si(001)", "series": ["H beside an impurity on one Si site of Si (at Si102) in a stack of SiO₂ on Si(001), by the impurity"], "model": "The clean cell has 258 atoms and is 12.2 × 12.2 Å in the plane. It repeats 18 Å of Si and 12 Å of amorphous SiO₂, with no vacuum. In the plane the Si has r²SCAN's lattice constant (a = 5.444 Å). The film is one small, fully bonded network of about 2.3 g/cm³, which stands in for the glass. The channel's atoms with one, two and three bonds to O number 2, 6 and 2 at interface 1, and 4, 5 and 2 at interface 2. The cell is one of 48 networks that were annealed by switching bonds under a model of springs, with six H atoms on chosen sorts of site. The learned potential PET-MAD relaxed the lowest, and r²SCAN chose among eight for a low energy, a clean gap, a small field in the channel and a usual density. The cell was aged until 47 anneals and pushes with PET-MAD proposed nothing that r²SCAN put 0.01 eV lower. r²SCAN then relaxed its atoms and its period. A real interface has many local structures, and this is only one.", "method": "Plane-wave PAW DFT in our DFT code, with waves that fade out about a cutoff of 510 eV and end at 561, the one k-point (¼, ¼, ¼) and 0.01 eV of Gaussian smearing. The meta-GGA r²SCAN and the screened hybrid HSE06 each relaxed all the atoms, at a fixed lattice. The learned potential PET-MAD, which knows no charge, relaxed 46 starts of the bare defect and 76 with the passivant, and proposed their forms. Rough neutral single points, and then the relaxed states' orbitals, suggested which charges could be stable with the Fermi level between about -0.3 and 1.4 eV on HSE06's scale below. No charge past ±4 was tried, nor past ±2 in a cell that differs from the clean one only by an O atom or an added H. r²SCAN relaxed the likeliest forms, and any that were built by rule, with the charge +1, 0 or −1 when bare and +2, +1, 0, −1 or −2 with the passivant. In each charge that the bare defect or the passivated one held, it also relaxed any new form among the lowest two that another learned potential found from those forms and 32 or more distortions. For the bare and the passivated defect that search had two rounds, whose starts and forms are counted together, repeats included. The second had more and other distortions, and handed up to twice as many forms to r²SCAN. HSE06 relaxed the lowest of them, and further starts. Each charge's lowest state was then solved again with a free spin and a search for lower electronic states. A charge counts only if it stays at the defect, and its periodic images are removed by this study's own solution of Komsa and Pasquarello's model for layered dielectrics. The single points are only of the charges that HSE06 holds. So small a cell can't show a shallow level. A layer's band edges are calculated apart, in the same functional on a k-mesh, and lined up by the potential at its inner atoms. They are the bulk material's, and lack a thin layer's confinement, though a monolayer's are those of the lone sheet. A crystal's have r²SCAN's shift from spin–orbit coupling, which nothing else has, and a glass's lie in the tails of its bands. No energy has vibrations or temperature.", "known_errors": "Against 10 measured activation energies of H₂'s reaction with dangling bonds and of the H's loss, with zero-point terms, HSE06 was 0.35 eV off on average (16% of their size). That missed our marks, but beat predicting no change between like cases. The others' mean misses were: HISS 0.36 eV (17%), r²SCAN 0.39 eV (18%). At the Si and Ge of a channel, its barriers counted from H₂ in the gas were on average 0.33 eV too low (21%), and its energies to free an H atom 0.48 eV too high (18%). Some of the measured barriers count from H₂ dissolved in the oxide, which could move that first error by 0.1 eV (6%) either way. Those are all in Si, SiGe, SiC or SiO₂, and no other material's, passivant's or step's energy was checked. r²SCAN's anharmonic X–H stretches were on average 2.6% from 12 measured ones, some of them on free surfaces. That failed our check, as it did no better between like cases than predicting no change. Against 10 measured levels of dangling bonds at Si and SiC under SiO₂, HSE06 was 0.58 eV off on average (28% of the gap). That failed our check, as it did no better between like cases than predicting no change. On Si its +1/0 levels were on average 0.31 eV too low (28%), and its 0/−1 levels 0.13 eV too high (12%). On SiC those of a C adatom over a second-layer C, which may not be the measured centre, were 2.01 eV too high (62%). Against 46 measured levels of main-group defects in bulk crystals, placed in the middle of such stacks' channels, HSE06 gave a value for 43, and was 0.13 eV off on average (7% of the gap). That missed our marks, but beat predicting no change between like cases. Against 24 measured levels of transition metals placed likewise, HSE06 was 0.18 eV off on average (13% of the gap). That passed our check. Against 9 measured levels in insulators, which are less surely assigned, HSE06 gave a value for 7, and was 0.54 eV off on average (8% of the insulator's calculated gap), mostly too low. That missed our marks, but beat predicting no change between like cases. Against 36 measured valence offsets at insulators, HSE06 was 0.73 eV off on average (36% of their size), mostly too low. That missed our marks, but beat predicting no change between like cases. HSE06's isotropic hyperfine couplings were a median of 22% from 9 measured ones. That missed our marks, but beat predicting no change between like cases. This stack's HSE06 barrier for holes from Si into amorphous SiO₂, as a mean over its interfaces, is 0.74 eV (17%) under the median of 4 laboratories' measurements. This stack's HSE06 barrier for electrons from the valence edge of Si into amorphous SiO₂, as a mean over its interfaces, is 0.49 eV (12%) under the median of 2 laboratories' measurements. A 4×4 k-mesh moved r²SCAN's formation energies of seven defects by up to 0.03 eV (about 1%) in a stack on Si that is 12 Å wide, and a Si vacancy's by 0.18 eV (about 5%) in one of 11 Å. The search for forms had one round unless the method says two, and it can miss a lower one, above all in a glass. After one round, a harder search put some charge over 0.1 eV lower in r²SCAN in 18 of 70 random defects, by 0.55 eV on average (19% of those formation energies) and up to 1.3. After two, a third round did so in 8 of 50 others, by 0.47 eV on average (23% of those formation energies) and up to 1.0. A state with fewer than two unpaired electrons had our DFT code's light search for lower electronic states, and its standard one lowered none of 180 such states. In 139 defects, VASP's r²SCAN levels on the same structures differed by 0.02 eV on average (0.8% of the first layer's HSE06 gap). In 73 cases drawn at random, a wider search from another seed found a passivated form over 0.1 eV lower in r²SCAN for 21, by up to 3.44 eV (74% of its binding energy). In 69 cases, VASP's r²SCAN binding energy on the same structures differed by 0.03 eV on average (0.5%).", "notes": ["The lone interstitial: In HSE06's charge +1 it brings the new bonds Si79–H259 and Si81–H259. In HSE06's charge −1 it brings the new bond Si79–H259.", "Bare: In HSE06's charge 0 the unpaired carrier is diffuse, with 55% of its spin near the defect and at most 12% on any atom, and the level 0/−1 lies near or past a band edge. So that may be a shallow state which this small cell confines, and whose depth it can't give.", "Bare: At a level outside the gap of Si, one of the two charges would in time give its carrier to those bands. It stays at the defect here, since this thin cell's gap is wider or its own atoms hold it.", "With the passivant: None of the other charges that were tried gave HSE06 a deep level in that range. This cell can't show a shallow level.", "The interstitial H that some binding energies count from isn't at the named place in every charge. In HSE06 its charge −1 lies 8.9 Å into the Si."], "conventions": "Edges, levels and orbitals count from each functional's own valence edge of Si, where that layer comes nearest to the bare defect, though a lone interstitial inside that layer counts from the edge at its own place. A built-in field makes that edge vary with depth, which moves any energy that changes the charge. A binding energy is what it takes to remove the passivant, and a reaction energy is negative where passivation gives energy off. An energy at an edge or at mid-gap has the Fermi level there in Si, and each defect in its lowest held charge. Atoms keep their numbers in the clean stack, added ones follow those, and z runs across the layers. Each near atom is at its periodic image nearest the defect, so a bond may cross the cell's edge. An IAO charge is an atom's charge in our DFT code's intrinsic atomic orbitals.", "band_edges_eV": {"HSE06": {"Si": {"valence": 0.0, "conduction": 1.13}, "amorphous SiO₂": {"valence": -3.61, "conduction": 3.86}}, "HISS": {"Si": {"valence": 0.0, "conduction": 1.41}, "amorphous SiO₂": {"valence": -4.11, "conduction": 4.44}}, "TASK": {"Si": {"valence": 0.0, "conduction": 1.0}, "amorphous SiO₂": {"valence": -3.4, "conduction": 5.09}}, "r²SCAN": {"Si": {"valence": 0.0, "conduction": 0.76}, "amorphous SiO₂": {"valence": -3.02, "conduction": 3.34}}, "G₀W₀ from HSE06, in the bulk crystal, on HSE06's scale, with no like correction to the defect's levels": {"known_error": "G₀W₀'s edges aren't shown to be better than the hybrids'. It has no vertex terms or vibrations, its gap of Si is 1.41 eV, or 26% over the 1.12 measured at room temperature, and a start from r²SCAN made seven crystals' gaps 6 to 15% narrower.", "Si": {"valence": -0.55, "conduction": 0.86}}}, "binding_energy_eV": {"against a free H atom": {"with both in charge 0": {"HSE06": 2.41, "HISS": 2.56, "r²SCAN": 2.35}, "at the valence edge": {"HSE06": 2.41, "HISS": 2.56, "r²SCAN": 2.35}, "at mid-gap": {"HSE06": 2.08, "HISS": 2.17, "r²SCAN": 2.1}, "at the conduction edge": {"HSE06": 1.51, "HISS": 1.47, "r²SCAN": 1.72}}, "against interstitial H, as found at one place 7.1 Å into the Si": {"at the valence edge, where HSE06 gives that the charge +1": {"HSE06": 1.0, "r²SCAN": 1.06}, "at mid-gap, where HSE06 gives that the charge +1": {"HSE06": 1.23, "r²SCAN": 1.19}, "at the conduction edge, where HSE06 gives that the charge −1": {"HSE06": 0.57, "r²SCAN": 0.83}}}, "reaction_energy_at_mid-gap_eV": {"exchanging atoms with H₂ molecules": {"HSE06": 0.19, "HISS": 0.09, "r²SCAN": 0.23}}, "effect on the gap of Si": {"bare, it has a level in the gap that may be shallow, as in HSE06 its carrier is diffuse; with the passivant, it is neutral across the gap": ["HSE06", "HISS", "r²SCAN"]}, "lowest_held_charges_as_the_Fermi_level_rises_through_that_gap": {"bare": {"HSE06": ["0", "−1"], "HISS": ["0", "−1"], "TASK": ["0", "−1"], "r²SCAN": ["0", "−1"]}, "passivated": {"HSE06": ["0"], "HISS": ["0"], "r²SCAN": ["0"]}}, "charge_transition_levels_eV": {"bare": {"+1/0": {"HSE06": -0.1, "HISS": -0.1}, "0/−1": {"HSE06": 0.23, "HISS": 0.31, "TASK": 0.13, "r²SCAN": 0.13}}, "passivated": "No deep level was found."}, "agreement_of_the_functionals": {"spread_of_the_binding_energy_at_mid-gap": "0.09 eV, or 4% of HSE06's binding energy", "all_give_the_reaction_with_the_elements_one_sign": true, "all_give_one_effect_on_the_gap": true}, "bare_at_mid-gap_in_HSE06": [{"charge": "−1", "net_spin_moment_mu_B": 0, "atoms": [{"atom": "In259", "bonds_angstrom": {"Si91": 2.535, "Si111": 2.536, "Si94": 2.546, "Si114": 2.55}, "bond_angles_degrees": [102.9, 107.3, 107.8, 108.5, 114.1, 115.5], "iao_charge": -0.08}], "new_bonds_angstrom": {"Si91–In259": 2.54, "Si94–In259": 2.55, "Si111–In259": 2.54, "Si114–In259": 2.55}, "largest_move_of_a_host_atom_angstrom": {"within 5 Å": 0.26, "beyond": 0.34}, "included_correction_for_periodic_images_eV": 0.07}], "passivated_in_HSE06": [{"charge": "0", "net_spin_moment_mu_B": 0, "atoms": [{"atom": "In259", "bonds_angstrom": {"H260": 1.981, "Si94": 2.501, "Si91": 2.52, "Si114": 2.53}, "bond_angles_degrees": [88.0, 93.2, 110.5, 116.7, 122.3, 122.4], "iao_charge": 0.12}, {"atom": "H260", "bonds_angstrom": {"Si111": 1.51, "In259": 1.981}, "bond_angles_degrees": [129.7], "iao_charge": -0.08}], "new_bonds_angstrom": {"Si91–In259": 2.52, "Si94–In259": 2.5, "Si111–H260": 1.51, "Si114–In259": 2.53, "In259–H260": 1.98}, "largest_move_of_a_host_atom_angstrom": {"within 5 Å": 0.42, "beyond": 0.36}, "included_correction_for_periodic_images_eV": 0.0, "near_atoms_angstrom": {"In259": [0.55, -0.51, -0.65], "H260": [-0.55, 0.51, 0.65], "Si111": [-0.47, 1.96, 1.05], "Si91": [-1.53, -0.82, -2.04], "Si114": [1.28, -2.2, 1.09], "Si94": [2.36, 0.56, -2.0], "O189": [-0.97, -1.08, 2.87], "Si121": [-0.66, -2.57, 2.28], "Si109": [-3.2, -1.36, -0.53], "Si122": [1.51, 2.5, 2.13], "Si101": [-0.87, 3.48, -0.69], "Si130": [-2.43, 1.72, 2.31], "Si120": [-3.79, 0.57, 0.72], "O183": [1.75, 1.51, 3.41], "Si81": [-0.82, -2.64, -3.3], "Si104": [1.72, -3.93, -0.42], "O197": [-2.25, 0.98, 3.74], "Si158": [-1.83, -0.53, 4.12], "Si85": [2.86, -1.38, -3.25]}}], "hydrogen's_vibrations_in_r²SCAN": {"charge": "0", "harmonic_modes_of_its_H_with_all_other_atoms_held_per_cm": [462, 869, 2053], "their_zero_point_energy_eV": {"H": 0.21, "D": 0.148}}, "higher_forms_with_the_passivant": {"charge 0": {"r²SCAN": [{"eV_higher": 0.08, "net_spin_moment_mu_B": 0, "new_bonds_angstrom": {"Si91–In259": 2.53, "Si94–H260": 1.5, "Si111–In259": 2.53, "Si114–In259": 2.53, "In259–H260": 1.92}}, {"eV_higher": 0.14, "net_spin_moment_mu_B": 0, "new_bonds_angstrom": {"Si91–In259": 2.49, "Si94–In259": 2.51, "Si111–In259": 2.5, "Si114–H260": 1.51, "In259–H260": 1.94}}, {"eV_higher": 0.83, "net_spin_moment_mu_B": 0, "new_bonds_angstrom": {"Si91–In259": 2.53, "Si94–In259": 2.54, "Si111–In259": 2.58, "Si114–In259": 2.58, "O189–H260": 1.0}}]}}, "charges_tried_and_not_held_with_the_passivant": {"r²SCAN": {"+2": "a hole lay in the stack's own filled states, wholly or in part", "+1": "a hole lay in the stack's own filled states, wholly or in part"}}, "run_times": ["r²SCAN relaxation in our DFT code, 68 runs (258 to 259 atoms): 63 to 757 s each on 16 vCPUs (AMD EPYC, AMD EPYC 9755, Intel Xeon, Intel Xeon 6975P-C, Intel Xeon Platinum 8488C).", "search of the defect's forms with the learned potential PET-MAD, 6 runs (258 to 259 atoms): 267 to 484 s each on 16 vCPUs (AMD EPYC, Intel Xeon).", "r²SCAN single point with a search for lower states in our DFT code, 9 runs (258 to 259 atoms): 106 to 1,037 s each on 16 vCPUs (AMD EPYC, Intel Xeon).", "r²SCAN rough single points on the proposed forms in our DFT code, 11 runs (258 to 259 atoms): 17 to 159 s each on 16 vCPUs (AMD EPYC, Intel Xeon).", "relaxations with a learned potential, and not DFT, 16 runs (258 to 259 atoms): 4 to 10 s each on one shared H100.", "HSE06 relaxation in our DFT code (258 atoms): 20 s on one H100.", "HSE06 single point with a search for lower states in our DFT code, 4 runs (258 to 259 atoms): 34 to 40 s each on one H200.", "HSE06 relaxation in our DFT code, 6 runs (258 to 259 atoms): 296 to 1,408 s each on 16 vCPUs (AMD EPYC, Intel Xeon).", "HSE06 single point with a search for lower states in our DFT code, 4 runs (258 to 259 atoms): 558 to 1,899 s each on 32 vCPUs (AMD EPYC, Intel Xeon).", "HISS single point with a search for lower states in our DFT code, 4 runs (258 to 259 atoms): 50 to 53 s each on one H100.", "HISS single point with a search for lower states in our DFT code (258 atoms): 60 s on one H200.", "TASK single point with a search for lower states in our DFT code, 3 runs (258 atoms): 12 to 14 s each on one H100.", "TASK single point with a search for lower states in our DFT code (258 atoms): 103 s on 16 vCPUs (AMD EPYC).", "r²SCAN relaxation in our DFT code, 2 runs (258 atoms): 12 s each on one H100.", "r²SCAN displacements of hydrogen in our DFT code (259 atoms): 222 s on 16 vCPUs (AMD EPYC).", "r²SCAN relaxation in our DFT code, 2 runs (259 atoms): 13 to 16 s each on one H200.", "HSE06 relaxation in our DFT code, 4 runs (259 atoms): 19 to 38 s each on one H200."]}